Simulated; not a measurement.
{"formula": "Sr2GeSe4", "space_group": "Ama2", "property": "effective masses", "method": {"name": "r²SCAN+rVV10 without spin–orbit coupling or phonons, as the bare bands' conductivity masses, averaged over each edge's carriers at 300 K", "program": "The DFT code and BoltzTraP2 26.3.1", "known_error": "In our tests against HSE06 with spin–orbit coupling, r²SCAN's mean masses were 8% off for the electrons of 12 semiconductors and 13% off for the holes of nine, which were mostly too light."}, "notes": ["A carrier's mass is the harmonic mean over directions.", "The distance to the next band is the least at one k-point, among the states within 0.1 eV of the edge.", "Coordinates of k are in the reciprocal axes of the conventional cell.", "The remaining notes are on the crystal's structure and ground state.", "The gap in r²SCAN+rVV10 is typically 20 to 30% too narrow, by our tests."], "caution": "Some of these results are doubtful; see the notes after them.", "values": {"electron_mass_mₑ": 0.48, "electron_masses_by_direction_mₑ": {"along c": 0.4, "along a": 0.46, "along b": 0.61}, "electron_density_of_states_mass_mₑ": 0.46, "effective_density_of_conduction_states_at_300_K_per_cm3": 7.9e+18, "conduction_bottom_at": "zone-boundary point k = (0, 1, 0)", "distance_to_the_next_conduction_band_eV": 0.69, "hole_mass_mₑ": 1.5, "hole_masses_by_direction_mₑ": {"along a": 1.3, "along b": 1.3, "along c": 2.6}, "hole_density_of_states_mass_mₑ": 2.3, "effective_density_of_valence_states_at_300_K_per_cm3": 8.6e+19, "valence_top_at": "zone-boundary point k = (0, 1, 0)", "distance_to_the_next_valence_band_eV": 0.0}, "structure": {"cell": {"a": 10.279, "b": 10.539, "c": 7.425}, "sites": [["Sr", "4a", 0, 0, 0], ["Sr", "4b", 0.25, 0.1922, 0.4463], ["Ge", "4b", 0.25, 0.2751, 0.9645], ["Se", "4b", 0.25, 0.0765, 0.8127], ["Se", "4b", 0.25, 0.4314, 0.7354], ["Se", "8c", 0.0604, 0.2827, 0.1443]], "relaxed_in": "r²SCAN+rVV10", "starting_structure": "a measured one from the Crystallography Open Database"}, "ground_state": {"method": "r²SCAN+rVV10", "program": "dft", "energy_above_hull_meV_per_atom": 0, "magnetic_order": "none"}, "notes_on_the_results": {"notes": ["With spin–orbit coupling the valence top is at Γ, so the holes' masses may differ from these."]}, "run_times": {"this_property": ["r²SCAN+rVV10 single point with band energies, 6 runs (14 atoms, 32 k-points): from 23 s (bands at 72 k-points) to 3.5 min (bands at 320 k-points) on 16 vCPUs, summing to 9.1 min.", "BoltzTraP2, band interpolation and Boltzmann transport (14 atoms, 6 bands, 517 irreducible k-points): 13 s on 4 vCPUs (Intel Xeon).", "Together these used 2.4 vCPU-hours."]}}